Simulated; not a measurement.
{"formula": "TiSi2O6", "space_group": "Pbca", "property": "electric field gradients and quadrupole couplings", "method": {"name": "r²SCAN", "program": "dft", "known_error": "In our tests on 74 crystals, 83 quadrupole couplings of various elements lay typically 10% from the measured ones, and within 25% four times in five, though small ones can be far off."}, "notes": ["The gradients are for atoms at rest. Vzz is the tensor's principal value of largest size. A coupling is the size of eQVzz/h, for the isotope's tabulated quadrupole moment Q (Stone, IAEA, INDC(NDS)-0833, 2021). A site's number counts its element's sites in the structure's order.", "The remaining notes are on the crystal's structure and ground state.", "In a wide-gap oxide of Ti, V, Nb, Ta, Mo or W, the gap in r²SCAN is typically 0 to 15% below the measured edge of absorption, by our tests."], "caution": "Some of these results are doubtful; see the notes after them.", "structure": {"cell": {"a": 5.283, "b": 18.02, "c": 8.744}, "sites": [["Ti", "8c", 0.1063, 0.126, 0.1407], ["Si", "8c", 0.0595, 0.7251, 0.6655], ["Si", "8c", 0.2096, 0.0239, 0.8336], ["O", "8c", 0.0218, 0.6944, 0.4927], ["O", "8c", 0.0763, 0.6837, 0.1779], ["O", "8c", 0.0437, 0.5544, 0.747], ["O", "8c", 0.177, 0.1955, 0.7351], ["O", "8c", 0.2045, 0.5671, 0.3184], ["O", "8c", 0.2167, 0.0552, 0.0075]], "relaxed_in": "r²SCAN", "starting_structure": "a calculated one from the Materials Project"}, "values": {"sites": {"Ti": {"Vzz_1e21_V_per_m2": -1.98, "asymmetry": 0.7, "Vzz_axis": "at 38° to its shortest bond (to O)", "isotope": "49Ti", "quadrupole_coupling_size_MHz": 11.8, "highest_NQR_line_MHz": 2.4}, "Si1": {"Vzz_1e21_V_per_m2": 1.61, "asymmetry": 0.9}, "Si2": {"Vzz_1e21_V_per_m2": 1.62, "asymmetry": 0.09}, "O1": {"Vzz_1e21_V_per_m2": 5.65, "asymmetry": 0.13, "isotope": "17O", "quadrupole_coupling_size_MHz": 3.5, "highest_NQR_line_MHz": 1.05}, "O2": {"Vzz_1e21_V_per_m2": 5.08, "asymmetry": 0.89, "isotope": "17O", "quadrupole_coupling_size_MHz": 3.14, "highest_NQR_line_MHz": 0.847}, "O3": {"Vzz_1e21_V_per_m2": 8.78, "asymmetry": 0.2, "isotope": "17O", "quadrupole_coupling_size_MHz": 5.44, "highest_NQR_line_MHz": 1.62}, "O4": {"Vzz_1e21_V_per_m2": 9.03, "asymmetry": 0.17, "isotope": "17O", "quadrupole_coupling_size_MHz": 5.59, "highest_NQR_line_MHz": 1.67}, "O5": {"Vzz_1e21_V_per_m2": 5.04, "asymmetry": 0.89, "isotope": "17O", "quadrupole_coupling_size_MHz": 3.12, "highest_NQR_line_MHz": 0.84}, "O6": {"Vzz_1e21_V_per_m2": 5.51, "asymmetry": 0.07, "isotope": "17O", "quadrupole_coupling_size_MHz": 3.41, "highest_NQR_line_MHz": 1.02}}}, "ground_state": {"method": "r²SCAN", "program": "dft", "energy_above_hull_meV_per_atom": 28, "magnetic_order": "none"}, "notes_on_the_results": {"notes": ["Where the asymmetry is near 1, Vzz's sign and axis say little."]}, "run_times": {"this_property": ["r²SCAN single point with electric field gradients (72 atoms, 48 k-points): 29 s on 16 vCPUs (AMD EPYC)."]}}